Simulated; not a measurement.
{"formula": "Ti6Pt7Al16", "space_group": "Fm-3m", "property": "plasma frequency and Fermi velocity", "method": {"name": "r²SCAN", "program": "The DFT code and BoltzTraP2 26.3.1", "known_error": "In our tests on 28 metals, its plasma frequencies missed the measured ones by 13% in the median and were mostly too high, most of all in the magnets Fe and FeSn, at 1.7 and 2.6 times the measured."}, "notes": ["BoltzTraP2 interpolated the bands from 120 irreducible k-points. The sums over the Fermi surface are at 300 K, without spin–orbit coupling. The plasma frequency is Drude's, unscreened. All electrons are taken to have one mean free path λ, which isn't calculated. Correlations that make electrons heavier are left out."], "structure": {"cell": {"a": 12.159}, "sites": [["Ti", "24e", 0.3269, 0, 0], ["Pt", "4a", 0, 0, 0], ["Pt", "24d", 0, 0.25, 0.25], ["Al", "32f", 0.1201, 0.1201, 0.1201], ["Al", "32f", 0.3389, 0.3389, 0.3389]], "relaxed_in": "r²SCAN", "starting_structure": "a calculated one from the Materials Project"}, "values": {"plasma_frequency_eV": 2.71, "rms_fermi_velocity_1e5_m_per_s": 3.62, "resistivity_times_mean_free_path_1e-16_ohm_m2": 28.9}, "ground_state": {"method": "r²SCAN", "program": "dft", "energy_above_hull_meV_per_atom": 0, "magnetic_order": "none"}, "run_times": {"this_property": ["r²SCAN single point with band energies, 7 runs (29 atoms, 5×5×5 k-mesh): from 7 s (bands at 16 k-points) to 48 s (bands at 320 k-points) on 16 vCPUs (AMD EPYC), summing to 3.1 min.", "BoltzTraP2, band interpolation and Boltzmann transport, 4 runs (29 atoms): from 2 s (7 bands, 16 irreducible k-points) to 3 s (5 bands, 120 irreducible k-points) on 4 vCPUs (AMD EPYC), summing to 10 s.", "Together these used 50 vCPU-minutes."]}}